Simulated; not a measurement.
{"formula": "La3Au4Ga4", "space_group": "Immm", "property": "Bader charges", "method": {"name": "r²SCAN, with Bader's analysis of the density", "program": "our DFT code", "known_error": "In our tests on over 100 crystals, our DFT code's and VASP's mean charges of an element differed by 0.01 e in the median, and by about 0.3 e at most, in perchlorates, where our DFT code's match a calculation with all the electrons."}, "notes": ["Sites are numbered by element in the order of the structure's list, and are given only where an element's atoms differ by 0.05 e or more.", "A Bader charge is not an oxidation state: in a salt it's usually smaller, and in an alloy it also counts how the atoms share the space.", "Our own script averages the atoms' charges, and gives any maximum of the density on a bond between two like atoms of a non-metal or metalloid to those atoms.", "Electrons between the atoms, as in an electride, count as an atom's unless the density has a maximum there.", "The values leave out spin–orbit coupling."], "structure": {"cell": {"a": 4.205, "b": 4.44, "c": 26.925}, "sites": [["La", "2a", 0, 0, 0], ["La", "4j", 0.5, 0, 0.35], ["Au", "4i", 0, 0, 0.4482], ["Au", "4j", 0.5, 0, 0.1944], ["Ga", "4i", 0, 0, 0.2516], ["Ga", "4j", 0.5, 0, 0.0991]], "relaxed_in": "r²SCAN", "starting_structure": "a calculated one from the Alexandria database"}, "values": {"mean_charges_e": {"La": 1.63, "Au": -1.29, "Ga": 0.06}, "charges_of_unlike_sites_e": {"Au1": -1.21, "Au2": -1.36, "Ga1": 0.29, "Ga2": -0.16}, "mean_basin_volumes_Å3": {"La": 22.8, "Au": 27.3, "Ga": 18.4}}, "ground_state": {"method": "r²SCAN", "program": "our DFT code", "energy_above_hull_meV_per_atom": 32, "magnetic_order": "none"}, "repeats": [{"of": "Bader's analysis", "report": ["The program critic2 divided VASP's r²SCAN density of our DFT code's structure among the atoms by Bader's method.", "Bader charges, in e, as each element's mean: La +1.62, Au −1.28 and Ga +0.06.", "Where an element's atoms differ, their charges by site are: Au1 −1.20, Au2 −1.35, Ga1 +0.28 and Ga2 −0.16."]}], "run_times": {"this_property": ["Our DFT code, r²SCAN single point with Bader charges (11 atoms, 400 k-points): 20 s on 16 vCPUs (AMD EPYC)."]}}